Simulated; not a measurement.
{"formula": "BaAsS2", "space_group": "C2", "property": "orbital make-up of the electronic states", "method": {"name": "r²SCAN+rVV10, with Löwdin's projections of the states", "program": "our DFT code", "known_error": "In our tests on 61 crystals, our DFT code and VASP agreed within 0.05 eV on a centre and 1 point on a share nine times in ten, but another choice of orbitals often changes a share by 10 to 60% of itself, and typically moves a centre by 0.1 eV, or by 0.3 for an early metal's d and 0.7 for a metal's p."}, "notes": ["Our DFT code projects the states on free atoms' orbitals, made orthogonal by Löwdin's method, and our own script averages over energy, so counts and shares are approximate.", "A shell's centre is the mean energy of the middle 80% of its filled states, over all its element's atoms, and its marks are the means around their 10% and 90% points. Its count includes its share of the bonds, so a formally empty shell has one too.", "Energies are from the valence-band top, and states are counted down to −17 eV. A shell may have gaps between its marks, so its centre is a mean and needn't be a level. Weight in a distant band can pull a mark far out, and the centre too.", "The shares of the highest filled and the lowest empty state are means over any states that are degenerate with them. Those within 0.3 eV can differ, since a flatter band nearby can outweigh that state.", "The rest of the states lies in shells that aren't named, such as most elements' outer s, or in no orbital, as between the atoms. Most metals' empty p shells aren't projected on, so their neighbours' counts and shares take in part of that weight.", "The empty d shell of Ba is projected on for the shares, and not for the counts.", "The d shell of Ba is wide enough to take in part of the neighbours' states, so its weight in the filled states can be too high.", "These states are calculated without spin–orbit coupling, which would split Ba 5p.", "The remaining notes are on the crystal's structure and ground state.", "The gap in r²SCAN+rVV10 is typically 20 to 30% too narrow, by our tests."], "structure": {"cell": {"a": 11.984, "b": 6.264, "c": 5.898, "beta": 90.68}, "sites": [["Ba", "4c", 0.177, 0, 0.2455], ["As", "4c", 0.0108, 0.4825, 0.7082], ["S", "4c", 0.0785, 0.1538, 0.7483], ["S", "4c", 0.1772, 0.4954, 0.2496]], "relaxed_in": "r²SCAN+rVV10", "starting_structure": "a calculated one from the Alexandria database"}, "values": {"filled_shells": {"Ba 5p": {"electrons_per_atom": 6.0, "centre_eV": -12.61, "lower_mark_eV": -13.3, "upper_mark_eV": -11.9}, "As 4s": {"electrons_per_atom": 1.7, "centre_eV": -10.54, "lower_mark_eV": -14.8, "upper_mark_eV": -3.7}, "As 4p": {"electrons_per_atom": 3.1, "centre_eV": null, "lower_mark_eV": null, "upper_mark_eV": -0.7}, "S 3p": {"electrons_per_atom": 4.9, "centre_eV": -2.27, "lower_mark_eV": -5.3, "upper_mark_eV": -0.7}}, "shares_within_0.3_eV_of_the_valence_band_top_percent": {"S 3p": 48, "As 4p": 41, "Ba 5d": 5, "As 4s": 2, "the rest": 5}, "shares_within_0.3_eV_of_the_conduction_band_bottom_percent": {"As 4p": 31, "S 3p": 24, "Ba 5d": 21, "As 4s": 9, "the rest": 16}, "shares_of_the_highest_filled_state_percent": {"S 3p": 51, "As 4p": 41, "Ba 5d": 3, "As 4s": 1, "the rest": 4}, "shares_of_the_lowest_empty_state_percent": {"As 4p": 31, "Ba 5d": 23, "S 3p": 20, "As 4s": 9, "the rest": 17}}, "ground_state": {"method": "r²SCAN+rVV10", "program": "our DFT code", "energy_above_hull_meV_per_atom": 70, "magnetic_order": "none"}, "notes_on_the_results": {"notes": ["Part of As 4p lies far down, among the s bands, which pull its lower mark down to −11.3 eV, and can pull its centre too, which comes out at −3.93 eV, so neither is given as a value.", "The highest energy at which Ba 5p holds most of the states is −12.26 eV, with no empty range between that and the next filled states.", "The remaining notes are on the crystal's structure and ground state.", "Another structure of this formula, one from Alexandria in space group P2_1/c, lies 42 meV per atom below the crystal."]}, "run_times": {"this_property": ["Our DFT code, r²SCAN+rVV10 single point with density of states, 2 runs (8 atoms, 5×5×5 k-mesh, 10×10×10 k-mesh for the density of states): 35 to 40 s each on 16 vCPUs (AMD EPYC).", "Of these, the runs added for the analysis of the shells (methods run: r²SCAN+rVV10) used 11 vCPU-minutes.", "Of these, the runs added for the analysis of the band edges (methods run: r²SCAN+rVV10) used 9.3 vCPU-minutes.", "A calculation may also rest on runs that weren't added for it."]}}